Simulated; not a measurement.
{"formula": "Gd2GeO5", "space_group": "Pnma", "property": "band gap and magnetic moments under pressure", "method": {"name": "r²SCAN, from cells of slightly less and more volume with the shape and atoms relaxed, at 0 K", "program": "dft", "known_error": "In our tests of r²SCAN on nine mostly stiff crystals without moments, the gap's dE/d ln V was on average 1.0 eV from the measured one and its dE/dP 7 meV per GPa, though a soft crystal's error per GPa can be many times that, and those tests say nothing of a magnet's slopes."}, "notes": ["The remaining notes are on the crystal's structure and ground state.", "The gap in r²SCAN is typically 20 to 30% too narrow, by our tests.", "r²SCAN can choose the wrong magnetic order, or give one to a crystal that really has none."], "caution": "The crystal's structure or ground state is in some doubt; see the notes after the results.", "values": {"gap_slope_with_pressure_meV_per_GPa": 32.6, "gap_slope_with_log_volume_eV": -4.73, "least_direct_gap_slope_with_log_volume_eV": -4.65, "log_moment_slope_with_log_volume": 0.02, "hydrostatic_bulk_modulus_GPa": 145}, "structure": {"cell": {"a": 10.435, "b": 3.758, "c": 11.086}, "sites": [["Gd", "4c", 0.1028, 0.25, 0.2181], ["Gd", "4c", 0.1368, 0.25, 0.5555], ["Ge", "4c", 0.1816, 0.25, 0.8754], ["O", "4c", 0.0186, 0.25, 0.841], ["O", "4c", 0.2232, 0.25, 0.033], ["O", "4c", 0.2652, 0.25, 0.7313], ["O", "4c", 0.268, 0.25, 0.3779], ["O", "4c", 0.4905, 0.25, 0.104]], "relaxed_in": "r²SCAN", "starting_structure": "a guess, made by putting other elements into another crystal's structure, and relaxing or resizing it with learned potentials"}, "ground_state": {"method": "r²SCAN", "program": "dft", "energy_above_hull_meV_per_atom": 7, "band_gap_eV": 3.95, "magnetic_order": "ferrimagnetic", "kind_of_order_is_decided_in_this_method": false}, "notes_on_the_results": {"notes": ["With 2% less and more volume (steps of 0.02 in ln V), and the shape and atoms relaxed, in the same magnetic order, the pressure changes by +3.03 and −2.77 GPa, which is a bulk modulus of 145 GPa. Each 1% of volume changes a by 0.41%, b by 0.28% and c by 0.31%.", "The r²SCAN gap changes by +96 meV when squeezed and by −93 meV when stretched, so dE/d ln V is −4.73 eV and dE/dP is 32.6 meV per GPa.", "The least direct gap changes by +94 meV when squeezed and by −92 meV when stretched, so its dE/d ln V is −4.65 eV and its dE/dP is 32.1 meV per GPa.", "The integral of the spin density's size, which is 1.76 μB per atom, changes by −0.04% when squeezed and by +0.04% when stretched, so d ln m/d ln V is 0.02. The net moment doesn't change.", "The remaining notes are on the crystal's structure and ground state.", "The crystal lies 7 meV per atom above another structure of this formula, one from the Materials Project in space group P2_1/c.", "The magnetic order is undecided, since the lowest states are too close to rank with confidence.", "The gap depends on the order: in r²SCAN and on the same k-points, another state, with opposed spins and no net moment, has a gap that is 0.06 eV wider."]}, "run_times": {"this_property": ["r²SCAN relaxation in a fixed cell, 7 runs (32 atoms, 90 k-points, spin-polarised): from 2.1 min (3 steps) to 4.3 min (6 steps) on 16 vCPUs (AMD EPYC), summing to 21 min.", "r²SCAN single point with band energies, 3 runs (32 atoms, 90 k-points, spin-polarised): from 66 s to 72 s (both of those: bands at 30 k-points) on 16 vCPUs (AMD EPYC), summing to 3.5 min.", "Together these used 6.6 vCPU-hours."]}}